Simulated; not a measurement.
{"property": "hyperfine couplings of a paramagnetic defect, as ESR and ENDOR would see them", "host": "monoclinic HfO₂", "formula": "HfO2", "defect": "Al on a site of Hf next to an interstitial Cu", "symbol": "Al_Hf–Cu_i", "charge": 3, "spin_S": "1/2", "method": "Every coupling is calculated by DFT, and not measured, in the plane-wave PAW program VASP 6.6.1 (a patched build), with the tensors as in Szász, Hornos, Marsman and Gali (Phys. Rev. B 88, 075202). Each is under its method's name: the screened hybrid HSE06; DD-PBE0, an unscreened hybrid with a share of 1/ε∞ = 0.22 of exact exchange (with ε∞ from r²SCAN in our DFT code); the meta-GGA r²SCAN; or the GGA PBEsol. With less exact exchange a trapped carrier tends to spread further. The cell has 144 sites, on r²SCAN's lattice from our DFT code, with the Γ point alone, a cutoff of 450 eV and the PAW files Al_GW, Cu_pv, Hf_sv and O. The starting structure and the spin came from an earlier search over sites, shapes and spins, in r²SCAN and HSE06 in our DFT code. HSE06 relaxed it at that spin, aiming at forces under 0.05 eV/Å. Each method was then made self-consistent at that one structure and spin, from HSE06's orbitals. The contact term includes VASP's perturbative term for the core's polarisation at Cu and O, which VASP finds with a GGA's potential in every method. It leaves out the frozen core's polarisation at Al and Hf. No quadrupole coupling is given for Hf, as the field gradient there depends too much on the PAW file or on spin–orbit coupling. The calculation is scalar-relativistic, with no spin–orbit coupling, and so has no g shift and no orbital term. It has no vibrations either. Nuclear spins, moments and abundances are from EasySpin's table, after Stone (IAEA INDC(NDS)-0658 and 0650).", "lab_check": "For nuclei other than transition-metal guests' own, the method passed its check against 73 measured couplings of 45 centres: HSE06's median error in a coupling's size was 7%, with 65 within 30%. DD-PBE0's was 7%, r²SCAN's 10% and PBEsol's 19%. HSE06's median error in 16 measured quadrupole couplings' sizes was 8%, and 58 of 71 centres had the point group of their source's model. Signs weren't checked, and many of the measured values were read from abstracts or from others' tables. Another 8 measured centres have no finished calculation.", "known_error": "In tests in HSE06 on a few centres, the largest coupling of the atom with the most spin changed by up to 7% in a cell twice as large (5 centres, in SiC, AlN, Si₃N₄ and HfO₂), by up to 3% with a higher cutoff and finer grids (9 centres), and by under 1% when relaxed further (10). In the first two of those tests, weaker couplings changed by up to 11% and 6%. All of those were at the Γ point. For five more centres in smaller cells of InGaZnO₄, In₂O₃ and ZnO, three of them at a mean-value point, the higher cutoff and finer grids changed none by over 4%. In narrower gaps the spin reaches further, and the errors are larger: for Se⁺ in Si, in PBEsol, 512 sites on a mesh changed the nearest Si's coupling by about 20%, and a weaker one by over a factor of two. Each PAW file was tested on a few small radicals or free ions, against all-electron X2C in PySCF in the same functional, with the coupling's operator by our own code. Each isotope below has VASP's error in a for the worst test with s-like spin, and for the worst with pure p or d spin, whose a comes from polarisation alone, where there was such a test. Those errors are percentages of the all-electron HSE06 value, and a positive one lies on the side away from zero. With p or d spin, much of r²SCAN's and PBEsol's difference from HSE06 in a is this error in the core's treatment, so b and the atoms' spins compare the functionals more fairly. The field gradients weren't tested in that way. Quadrupole couplings of B, Zn, Ga, Ge and In may be somewhat off. Searching 61 defects again, with three times the random moves, found a lower state at 7 of their 183 stable charges (4%).", "definitions": "Couplings are for H = S·A·I, with the state's whole spin S, and include the sign of the isotope's magnetic moment. The isotropic part a is the contact term. The axial part b is half of the dipolar principal value of largest size, so an axial tensor has a + 2b along its axis and a − b across it. At g = 2, 28.0 MHz splits a line by 1 mT. Vzz is the electric field gradient's principal value of largest size, and η is |Vxx − Vyy|/|Vzz|. In the methods other than HSE06, b and Vzz are from the principal values whose axes lie nearest to HSE06's. An atom's spin is the net spin, in electrons, of all the space that is nearer to it than to any other atom, so a vacancy's is shared among its neighbours. The parts by angular momentum are those within its PAW sphere, which misses much of a diffuse orbital and can take in some of a neighbour's. Places are in Å from the defect's middle. They and the axes are in the Cartesian frame of the primitive cell below. A small v is a vacancy.", "notes": ["The quadrupole coupling of Al may be somewhat too small, through its PAW file."], "structure_in_HSE06": {"in_words": "One Al lies 0.49 Å from a 7-fold site of Hf, with 6 O at 1.85 to 2.18 Å and 1 Cu at 2.53 Å. One Cu lies between the sites, with 5 O at 1.80 to 2.36 Å, 1 Al at 2.53 Å and 1 Hf at 2.68 Å. Those two atoms are 2.53 Å apart.", "atoms_as_element_x_y_z_spin": ["Al 0.81 0.05 -0.97 0.00", "Cu -0.81 -0.05 0.97 0.00", "O -0.31 1.50 0.21 0.03", "O -1.41 -1.58 1.74 0.00", "O -0.92 -0.82 -0.68 0.00", "O -0.94 0.77 2.61 0.00", "O -0.04 0.78 -2.45 0.00", "O 1.74 -1.33 -1.77 0.00", "O 2.18 1.24 -1.41 0.01", "O 1.40 -0.87 0.74 0.10", "Hf -2.90 -0.23 2.65 0.00", "O -3.30 1.22 1.13 0.00", "O 2.06 1.44 1.32 0.74", "Hf 0.29 2.47 2.13 -0.01"]}, "spin_on_all_atoms_by_element": {"HSE06": {"Al": 0.0, "Cu": 0.0, "Hf": -0.03, "O": 1.04}, "DD-PBE0": {"Al": 0.0, "Cu": 0.0, "Hf": -0.03, "O": 1.03}, "r²SCAN": {"Al": 0.0, "Cu": 0.0, "Hf": -0.03, "O": 1.03}, "PBEsol": {"Al": 0.0, "Cu": 0.0, "Hf": -0.02, "O": 1.02}}, "isotopes": {"⁶³Cu": {"I": "3/2", "γ/2π_MHz/T": 11.3, "Q_barn": -0.22, "natural_abundance_percent": 69.17, "tests_on_radicals": {"with pure d spin": {"all_electron_a_in_HSE06_MHz": -367, "VASP's_error_percent": {"HSE06": -21, "r²SCAN": 2}}, "with s-like spin": {"all_electron_a_in_HSE06_MHz": 5937, "VASP's_error_percent": {"HSE06": 1, "r²SCAN": 1, "PBEsol": 3}}, "VASP's_error_in_b_in_HSE06_percent": 6}}, "²⁷Al": {"I": "5/2", "γ/2π_MHz/T": 11.103, "Q_barn": 0.1466, "natural_abundance_percent": 100.0, "tests_on_radicals": {"with s-like spin": {"all_electron_a_in_HSE06_MHz": 640, "VASP's_error_percent": {"HSE06": -1, "r²SCAN": -5, "PBEsol": 0}}, "with pure p spin": {"all_electron_a_in_HSE06_MHz": -118, "VASP's_error_percent": {"HSE06": 4, "r²SCAN": 11, "PBEsol": -4}}, "VASP's_error_in_b_in_HSE06_percent": 0}}, "¹⁷O": {"I": "5/2", "γ/2π_MHz/T": -5.774, "Q_barn": -0.0256, "natural_abundance_percent": 0.038, "tests_on_radicals": {"with s-like spin": {"all_electron_a_in_HSE06_MHz": -275, "VASP's_error_percent": {"HSE06": 3, "r²SCAN": 15, "PBEsol": 6}}, "with pure p spin": {"all_electron_a_in_HSE06_MHz": -58.8, "VASP's_error_percent": {"HSE06": 5, "r²SCAN": 69, "PBEsol": 19}}, "VASP's_error_in_b_in_HSE06_percent": 2}}, "¹⁷⁷Hf": {"I": "7/2", "γ/2π_MHz/T": 1.728, "Q_barn": 3.37, "natural_abundance_percent": 18.6, "tests_on_radicals": {"with pure d spin": "none", "with s-like spin": {"all_electron_a_in_HSE06_MHz": 511, "VASP's_error_percent": {"HSE06": 10, "r²SCAN": 10, "PBEsol": 12}}, "VASP's_error_in_b_in_HSE06_percent": -7}}}, "about_the_shells": "No symmetry was imposed on the runs. The approximate point group has those of the crystal's operations that keep the nearby atoms within 0.07 Å (0.2 Å in a flexible network, if its bonds match), and the main spins and their couplings within 15%, in HSE06 or on a mesh if one was run. Spins and tensors are averaged over it, since the supercell and its k-point often have less symmetry than the defect. Where they split like nuclei by more than that, the group found is too low. A shell is the nuclei of one element that lie about as far from the defect's middle and whose principal values match within about 5% of the largest, by symmetry or by chance. Its values are their mean, and its place, neighbours and axis are those of one of them. Only the defect's own atoms, those with the most spin and the most strongly coupled are given, and none that lies nearly as close to the defect's image in the next cell. The values are for one frozen structure, whose spin can be gathered on fewer atoms than ESR finds. A real centre that hops or tunnels between like distortions shows their average, and one on another of the host's sites may differ.", "approximate_point_group": "C1", "shells": [{"nucleus": "⁶³Cu", "count": 1, "role": "the defect's own", "place_Å": "-0.81 -0.05 0.97", "from_the_nearest_atom_with_the_most_spin_Å": 3.24, "neighbours": "5 O at 1.80 to 2.36 Å, 1 Al at 2.53 Å and 1 Hf at 2.68 Å", "spin_on_each_atom": {"HSE06": -0.002, "DD-PBE0": -0.001, "r²SCAN": 0.001, "PBEsol": 0.004}, "spin_in_its_sphere_in_HSE06": {"d": -0.001}, "isotropic_a_MHz": {"HSE06": -1.5, "DD-PBE0": -1.48, "r²SCAN": -2.06, "PBEsol": -3.09}, "core's_part_of_a_in_HSE06_MHz": 0.24, "axial_b_MHz": {"HSE06": -1.66, "DD-PBE0": -1.67, "r²SCAN": -2.29, "PBEsol": -3.13}, "principal_values_in_HSE06_MHz": [-4.82, 1.17, -0.84], "axis_of_b_in_HSE06": "0.00 0.43 0.90", "quadrupole_coupling_eQVzz/h_MHz": {"HSE06": 87.4, "DD-PBE0": 84.6, "r²SCAN": 69.4, "PBEsol": 63.5}, "η_in_HSE06": 0.04}, {"nucleus": "²⁷Al", "count": 1, "role": "the defect's own", "place_Å": "0.81 0.05 -0.97", "from_the_nearest_atom_with_the_most_spin_Å": 2.96, "neighbours": "6 O at 1.85 to 2.18 Å and 1 Cu at 2.53 Å", "spin_on_each_atom": {"HSE06": -0.003, "DD-PBE0": -0.003, "r²SCAN": -0.002, "PBEsol": -0.002}, "spin_in_its_sphere_in_HSE06": {"p": -0.001, "d": -0.001}, "isotropic_a_MHz": {"HSE06": -0.95, "DD-PBE0": -0.79, "r²SCAN": -0.52, "PBEsol": -0.01}, "axial_b_MHz": {"HSE06": 0.55, "DD-PBE0": 0.54, "r²SCAN": 0.51, "PBEsol": 0.43}, "principal_values_in_HSE06_MHz": [-1.61, -1.39, 0.14], "axis_of_b_in_HSE06": "0.42 0.45 0.78", "quadrupole_coupling_eQVzz/h_MHz": {"HSE06": 5.39, "DD-PBE0": 5.37, "r²SCAN": 5.13, "PBEsol": 5.22}, "η_in_HSE06": 0.32}, {"nucleus": "¹⁷O", "count": 1, "role": "the one with the most spin in HSE06", "place_Å": "2.06 1.44 1.32", "neighbours": "3 Hf at 2.14 to 2.20 Å", "spin_on_each_atom": {"HSE06": 0.743, "DD-PBE0": 0.726, "r²SCAN": 0.655, "PBEsol": 0.531}, "spin_in_its_sphere_in_HSE06": {"s": 0.012, "p": 0.618}, "isotropic_a_MHz": {"HSE06": -50.1, "DD-PBE0": -46.6, "r²SCAN": -86.3, "PBEsol": -24.5}, "core's_part_of_a_in_HSE06_MHz": 100, "axial_b_MHz": {"HSE06": -117, "DD-PBE0": -115, "r²SCAN": -105, "PBEsol": -82.8}, "principal_values_in_HSE06_MHz": [-284, 67.3, 66.6], "axis_of_b_in_HSE06": "0.51 0.60 0.61", "quadrupole_coupling_eQVzz/h_MHz": {"HSE06": -12.2, "DD-PBE0": -11.9, "r²SCAN": -10.4, "PBEsol": -7.6}, "η_in_HSE06": 0.04}, {"nucleus": "¹⁷O", "count": 1, "place_Å": "3.59 3.39 1.80", "from_the_nearest_atom_with_the_most_spin_Å": 2.53, "neighbours": "3 Hf at 2.05 to 2.14 Å", "spin_on_each_atom": {"HSE06": 0.119, "DD-PBE0": 0.124, "r²SCAN": 0.142, "PBEsol": 0.159}, "spin_in_its_sphere_in_HSE06": {"s": 0.003, "p": 0.104}, "isotropic_a_MHz": {"HSE06": -19.6, "DD-PBE0": -18.7, "r²SCAN": -25.5, "PBEsol": -13.3}, "core's_part_of_a_in_HSE06_MHz": 17.2, "axial_b_MHz": {"HSE06": -20.3, "DD-PBE0": -21.2, "r²SCAN": -23.6, "PBEsol": -24.8}, "principal_values_in_HSE06_MHz": [-60.3, 1.02, 0.52], "axis_of_b_in_HSE06": "0.65 0.76 -0.01", "quadrupole_coupling_eQVzz/h_MHz": {"HSE06": -1.2, "DD-PBE0": -1.32, "r²SCAN": -1.63, "PBEsol": -1.88}, "η_in_HSE06": 0.64}, {"nucleus": "¹⁷O", "count": 1, "place_Å": "1.40 -0.87 0.74", "from_the_nearest_atom_with_the_most_spin_Å": 2.47, "neighbours": "1 Al at 2.03 Å, 3 Hf at 2.22 to 2.70 Å and 1 Cu at 2.36 Å", "spin_on_each_atom": {"HSE06": 0.098, "DD-PBE0": 0.102, "r²SCAN": 0.115, "PBEsol": 0.126}, "spin_in_its_sphere_in_HSE06": {"s": 0.003, "p": 0.086}, "isotropic_a_MHz": {"HSE06": -18.9, "DD-PBE0": -18.0, "r²SCAN": -22.5, "PBEsol": -12.0}, "core's_part_of_a_in_HSE06_MHz": 14.2, "axial_b_MHz": {"HSE06": -16.8, "DD-PBE0": -17.4, "r²SCAN": -19.0, "PBEsol": -19.5}, "principal_values_in_HSE06_MHz": [-52.4, -2.15, -2.04], "axis_of_b_in_HSE06": "0.30 0.92 0.23", "quadrupole_coupling_eQVzz/h_MHz": {"HSE06": -1.79, "DD-PBE0": -1.8, "r²SCAN": -1.77, "PBEsol": -1.62}, "η_in_HSE06": 0.32}, {"nucleus": "¹⁷⁷Hf", "count": 1, "place_Å": "2.50 -0.24 2.55", "from_the_nearest_atom_with_the_most_spin_Å": 2.14, "neighbours": "7 O at 2.01 to 2.31 Å", "spin_on_each_atom": {"HSE06": -0.013, "DD-PBE0": -0.012, "r²SCAN": -0.012, "PBEsol": -0.009}, "spin_in_its_sphere_in_HSE06": {"s": -0.001, "p": -0.001, "d": -0.012}, "isotropic_a_MHz": {"HSE06": -20.2, "DD-PBE0": -19.7, "r²SCAN": -19.2, "PBEsol": -15.1}, "axial_b_MHz": {"HSE06": -0.75, "DD-PBE0": -0.73, "r²SCAN": -0.73, "PBEsol": -0.65}, "principal_values_in_HSE06_MHz": [-21.8, -20.1, -18.9]}, {"nucleus": "¹⁷⁷Hf", "count": 1, "place_Å": "2.93 2.79 -0.15", "from_the_nearest_atom_with_the_most_spin_Å": 2.18, "neighbours": "7 O at 2.02 to 2.21 Å", "spin_on_each_atom": {"HSE06": -0.011, "DD-PBE0": -0.011, "r²SCAN": -0.011, "PBEsol": -0.008}, "spin_in_its_sphere_in_HSE06": {"p": -0.001, "d": -0.011}, "isotropic_a_MHz": {"HSE06": -16.5, "DD-PBE0": -16.0, "r²SCAN": -15.9, "PBEsol": -12.8}, "axial_b_MHz": {"HSE06": 0.65, "DD-PBE0": 0.63, "r²SCAN": 0.62, "PBEsol": 0.46}, "principal_values_in_HSE06_MHz": [-17.8, -16.5, -15.2]}, {"nucleus": "¹⁷O", "count": 1, "place_Å": "-0.31 1.50 0.21", "from_the_nearest_atom_with_the_most_spin_Å": 2.61, "neighbours": "1 Cu at 1.80 Å, 1 Al at 2.18 Å and 2 Hf at 2.23 to 2.36 Å", "spin_on_each_atom": {"HSE06": 0.027, "DD-PBE0": 0.028, "r²SCAN": 0.035, "PBEsol": 0.042}, "spin_in_its_sphere_in_HSE06": {"s": 0.001, "p": 0.025}, "isotropic_a_MHz": {"HSE06": -4.11, "DD-PBE0": -3.83, "r²SCAN": -5.35, "PBEsol": -2.75}, "core's_part_of_a_in_HSE06_MHz": 4.23, "axial_b_MHz": {"HSE06": -4.96, "DD-PBE0": -5.08, "r²SCAN": -6.08, "PBEsol": -6.82}, "principal_values_in_HSE06_MHz": [-14.0, 1.29, 0.41], "axis_of_b_in_HSE06": "0.90 0.02 0.43", "quadrupole_coupling_eQVzz/h_MHz": {"HSE06": -6.92, "DD-PBE0": -6.91, "r²SCAN": -6.69, "PBEsol": -6.48}, "η_in_HSE06": 0.37}], "agreement_between_methods": {"about": "Each is against HSE06. The overlap is 1 − Σ|s − s′|/Σ(|s| + |s′|) over all atoms, and is 1 where their spins are the same. The counts and the mean are over the shells above that have a principal value of 5 MHz or more in HSE06, and the mean is of the changes' sizes, in the principal value whose axis lies nearest to that of HSE06's largest. DD-PBE0 has nearly HSE06's share of exact exchange in this host, so their agreement is little test.", "DD-PBE0": {"overlap_of_the_atoms'_spins": 0.98, "shells_with_the_same_sign_of_a": "6 of 6", "same_strongest_shell": true, "mean_change_in_the_largest_principal_value_percent": 2}, "r²SCAN": {"overlap_of_the_atoms'_spins": 0.92, "shells_with_the_same_sign_of_a": "6 of 6", "same_strongest_shell": true, "mean_change_in_the_largest_principal_value_percent": 12}, "PBEsol": {"overlap_of_the_atoms'_spins": 0.8, "shells_with_the_same_sign_of_a": "6 of 6", "same_strongest_shell": true, "mean_change_in_the_largest_principal_value_percent": 17}}, "host_crystal": {"space_group": "P2_1/c", "primitive_cell_Å": ["5.1136 0.0000 -0.0068", "0.0000 5.1816 0.0000", "-0.8647 0.0000 5.2237"], "supercell_matrix": [[-1, 2, -1], [1, 2, 1], [2, -1, -1]], "nearest_image_Å": 12.4}, "run_times": ["a rough start in PBEsol or PBEsol+U, an HSE06 relaxation, and the couplings in HSE06 and then in the three other methods, in VASP (145 atoms): 7,053 s on 16 vCPUs (Intel Xeon)."]}